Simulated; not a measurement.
{"formula": "Cs2Bi2PaTe6", "space_group": "C2/m", "property": "effective masses", "method": {"name": "r²SCAN+rVV10 without spin–orbit coupling or phonons, as the bare bands' conductivity masses, averaged over each edge's carriers at 300 K", "program": "The DFT code and BoltzTraP2 26.3.1", "known_error": "We have no test on magnets or on bands as narrow as its holes', whose masses depend strongly on the functional, and whose real carriers often hop as small polarons."}, "notes": ["A carrier's mass is the harmonic mean over directions.", "The distance to the next band is the least at one k-point, among the states within 0.1 eV of the edge.", "The masses are averaged over magnetic domains.", "The moments are held in their order, which a real crystal may have lost at 300 K. Another order, even of nearly the same energy, can halve or double a heavy mass.", "Values are capped at 50 mₑ. A heavier mass is only rough, and the interpolation's noise can make it far too light.", "In reality an actinide's 5f bands are much changed by spin–orbit coupling and by correlation, which are left out, so the figures for any edge that is made of them are only a rough guide.", "The remaining notes are on the crystal's structure and ground state.", "Few compounds of Pa have been made, so a missing competing phase is likelier than usual.", "A partly filled 5f shell has several states in r²SCAN, and a calculation can end in one that is up to 0.1 eV per atom above the lowest, with another gap and another ranking of the magnetic orders.", "The ground state's band edges weren't searched for again with spin–orbit coupling, so its gap with that may be too wide. The ground state's two gaps alone don't show whether spin–orbit coupling has inverted the bands.", "With moments on an open 5f shell, the gap in r²SCAN+rVV10 was typically one to two thirds of HSE06's in our tests, both without spin–orbit coupling, which may narrow them.", "With spin–orbit coupling a gap in r²SCAN+rVV10 is usually too narrow, unless the bands are inverted, so it needn't be nearer the real one than the gap without.", "r²SCAN+rVV10 can choose the wrong magnetic order, or give one to a crystal that really has none."], "caution": "Some of these results are doubtful; see the notes after them.", "structure": {"cell": {"a": 7.777, "b": 13.489, "c": 9.458, "beta": 106.33}, "sites": [["Cs", "4g", 0, 0.1671, 0], ["Bi", "4h", 0, 0.331, 0.5], ["Pa", "2c", 0, 0, 0.5], ["Te", "4i", 0.2659, 0, 0.3081], ["Te", "8j", 0.2326, 0.1636, 0.6941]], "relaxed_in": "r²SCAN+rVV10", "starting_structure": "a calculated one from the Alexandria database"}, "values": {"electron_mass_mₑ": 2.5, "electron_masses_by_direction_mₑ": {"along b": 1.5, "at 3° from a": 2.3, "at 3° from the normal to the ab plane": 13}, "electron_density_of_states_mass_mₑ": 2.2, "effective_density_of_conduction_states_at_300_K_per_cm3": 8.3e+19, "distance_to_the_next_conduction_band_of_its_spin_eV": 0.05, "hole_mass_mₑ": "over 50", "hole_masses_by_direction_mₑ": {"along a": "over 50", "along b": "over 50", "normal to the ab plane": "over 50"}, "hole_density_of_states_mass_mₑ": 18, "effective_density_of_valence_states_at_300_K_per_cm3": 2e+21, "distance_to_the_next_valence_band_of_its_spin_eV": 1.05}, "ground_state": {"method": "r²SCAN+rVV10", "program": "dft", "energy_above_hull_meV_per_atom": 19, "magnetic_order": "antiferromagnetic"}, "notes_on_the_results": {"notes": ["Spin–orbit coupling, which is left out, takes much of r²SCAN+rVV10's gap, so the real masses may be far from these, and even several times lighter.", "Holes: 1900 mₑ along a, 4300 along b and 57000 normal to the ab plane, with a harmonic mean of 3900. Their density-of-states mass, with all bands and valleys, is 18.3 mₑ. At the edge's own wavevector, the next band of its spin lies 1.05 eV lower. Among the states within 0.1 eV of the edge, that vertical distance is no smaller.", "The gap of these bands, 0.90 eV, is well under HSE06's, 2.31, so their edges may be other states than the real ones, or have other shapes.", "The magnetic cell is twice as large as the crystal's primitive cell. That folds the bands, so the next band can be the same one, brought from another wavevector.", "The remaining notes are on the crystal's structure and ground state.", "The ground state's moments on protactinium are the spins alone, without the orbital moments that spin–orbit coupling brings. The real moments on protactinium, and their order, may be quite different, or they may vanish."]}, "run_times": {"this_property": ["r²SCAN+rVV10 single point with band energies, 6 runs (22 atoms, 60 k-points, spin-polarised): from 52 s (bands at 36 k-points) to 8.8 min (bands at 320 k-points) on 16 vCPUs, summing to 27 min.", "BoltzTraP2, band interpolation and Boltzmann transport (22 atoms, 16 bands, 382 irreducible k-points): 5 s on 4 vCPUs (Intel Xeon).", "Together these used 7.2 vCPU-hours."]}}